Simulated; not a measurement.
{"material": "amorphous Zr₀.₉La₀.₁O₁.₁₉N₀.₅₁ on GaN", "family": "amorphous insulators on GaN and silicon carbide", "design": {"channel": "GaN", "host": "Zr", "guest": "La", "share": 0.1, "nitrogen": 0.3}, "what": "one periodic stack of amorphous Zr₀.₉La₀.₁O₁.₁₉N₀.₅₁ and GaN(0001), with two interfaces", "formula": "Ga120La4Zr36H18N142O54", "method": "Quenched from the melt with the learned potential PET-MAD, and partly relaxed in r²SCAN with the channel's inner planes held. The barriers use this stack's line-up, HSE06 edges for the channel, and dielectric-dependent PBE0 edges for the vibrating glass. The channel is two mirrored halves, whose backs are capped with hydrogen and face each other across a gap.", "check_against_measurements": {"summary": "Barriers for holes were compared with 18 photoemission values from three groups, mostly of simple oxides on GaN. A change of insulator within one group's values was 0.63 eV off, against 1.03 eV for predicting no change, but among the metal oxides alone it was hardly better than predicting no change. Barriers for electrons failed the same check (1.6 eV off, no better than no change), and oxynitrides, the interface's own dipole and the other properties are unchecked.", "properties": {"barrier for holes": {"bar": "missed, with an error in a change of 0.63 eV, where 0.5 was allowed and predicting no change gives 1.03", "least_change_taken_as_resolved": "0.65 eV"}}, "failed": {"barrier for electrons": "an error in a change of 1.63 eV, against a bar of 0.50 and 1.60 for predicting no change"}}, "known_limit": "Against 12 measured cases on GaN and SiC, ten of this method's conduction edges were within about 0.8 eV, as often high as low. MgO's was about 3 eV too low, and that of an oxide of Al and Ti 1.5 eV too high. So a change in the barrier for electrons between insulators was no better than predicting none.", "caveats": ["By our own rule, a cell is partly crystallised if its cations' strongest Bragg peak is over half a perfect crystal's. Glassy ones have 0.15 to 0.4 of it, and some lie between.", "The hybrid's gaps of these glasses can miss those of real films by about 2 eV either way. Silica's is 9.9 eV against a measured 8.9 (Afanas'ev and Stesmans, 2000), and MgO's barriers on GaN are 2.3 eV for holes and 0.1 for electrons, against a measured 1.2 and 2.8 (Supardan and colleagues, 2019)."], "against_photoemission": "This very pair wasn't compared. In the check's ZrO₂ on GaN, the insulator's conduction edge over the channel's valence edge is 0.32 eV below one group's measured value, and the barrier for holes is 0.75 eV above one group's measured value. Nitrogen moves the valence edge, and this design may miss by another amount.", "quench_ps": 13.8, "partly_crystallised": false, "strongest_bragg_peak_of_the_cations": 0.254, "barriers_ev": {"electrons": 1.025, "holes": -0.43}, "r2scan_gap_at_one_k_point_ev": 1.491, "largest_force_left_ev_angstrom": 0.288, "structure_from_learned_potential": {"lattice_angstrom": [[9.567, 5.524, 0.0], [-9.567, 5.524, 0.0], [0.0, 0.0, 45.574]], "sites_fractional": [["Ga", 0.0001, 0.5071, 0.6182], ["Ga", 0.1607, 0.8366, 0.6145], ["Ga", 0.9946, 0.0044, 0.6153], ["Ga", 0.1624, 0.3347, 0.6133], ["Ga", 0.3292, 0.6661, 0.616], ["Ga", 0.3311, 0.1717, 0.6213], ["Ga", 0.4946, 0.4992, 0.6144], ["Ga", 0.6663, 0.8388, 0.6137], ["Ga", 0.4964, 0.0013, 0.6082], ["Ga", 0.6646, 0.3387, 0.6159], ["Ga", 0.8302, 0.6678, 0.6152], ["Ga", 0.8329, 0.172, 0.6156], ["N", 0.1658, 0.6718, 0.6017], ["N", 0.3303, 0.0053, 0.603], ["N", 0.1654, 0.1666, 0.6023], ["N", 0.3298, 0.5021, 0.6005], ["N", 0.4966, 0.8341, 0.6007], ["N", 0.495, 0.3322, 0.6022], ["N", 0.6632, 0.6688, 0.6019], ["N", 0.8301, 0.0054, 0.6008], ["N", 0.6645, 0.1696, 0.6021], ["N", 0.8335, 0.5032, 0.6015], ["N", 0.9953, 0.8371, 0.6012], ["N", 0.9961, 0.3386, 0.6015], ["Ga", 0.166, 0.6664, 0.5589], ["Ga", 0.3309, 0.0013, 0.5584], ["Ga", 0.1672, 0.1664, 0.5592], ["Ga", 0.333, 0.5003, 0.5581], ["Ga", 0.4992, 0.8316, 0.5575], ["Ga", 0.4987, 0.3323, 0.5593], ["Ga", 0.6665, 0.6663, 0.5586], ["Ga", 0.8337, 0.0011, 0.5582], ["Ga", 0.6686, 0.169, 0.558], ["Ga", 0.8343, 0.5006, 0.5589], ["Ga", 0.9988, 0.8336, 0.5584], ["Ga", 0.9996, 0.3348, 0.5587], ["N", 0.0, 0.5, 0.5446], ["N", 0.1667, 0.8333, 0.5446], ["N", 0.0, 0.0, 0.5446], ["N", 0.1667, 0.3333, 0.5446], ["N", 0.3333, 0.6667, 0.5446], ["N", 0.3333, 0.1667, 0.5446], ["N", 0.5, 0.5, 0.5446], ["N", 0.6667, 0.8333, 0.5446], ["N", 0.5, 0.0, 0.5446], ["N", 0.6667, 0.3333, 0.5446], ["N", 0.8333, 0.6667, 0.5446], ["N", 0.8333, 0.1667, 0.5446], ["Ga", 0.0, 0.5, 0.5017], ["Ga", 0.1667, 0.8333, 0.5017], ["Ga", 0.0, 0.0, 0.5017], ["Ga", 0.1667, 0.3333, 0.5017], ["Ga", 0.3333, 0.6667, 0.5017], ["Ga", 0.3333, 0.1667, 0.5017], ["Ga", 0.5, 0.5, 0.5017], ["Ga", 0.6667, 0.8333, 0.5017], ["Ga", 0.5, 0.0, 0.5017], ["Ga", 0.6667, 0.3333, 0.5017], ["Ga", 0.8333, 0.6667, 0.5017], ["Ga", 0.8333, 0.1667, 0.5017], ["N", 0.1667, 0.6667, 0.4876], ["N", 0.3333, 1.0, 0.4876], ["N", 0.1667, 0.1667, 0.4876], ["N", 0.3333, 0.5, 0.4876], ["N", 0.5, 0.8333, 0.4876], ["N", 0.5, 0.3333, 0.4876], ["N", 0.6667, 0.6667, 0.4876], ["N", 0.8333, 1.0, 0.4876], ["N", 0.6667, 0.1667, 0.4876], ["N", 0.8333, 0.5, 0.4876], ["N", 0.0, 0.8333, 0.4876], ["N", 1.0, 0.3333, 0.4876], ["Ga", 0.1667, 0.6667, 0.4447], ["Ga", 0.3333, 1.0, 0.4447], ["Ga", 0.1667, 0.1667, 0.4447], ["Ga", 0.3333, 0.5, 0.4447], ["Ga", 0.5, 0.8333, 0.4447], ["Ga", 0.5, 0.3333, 0.4447], ["Ga", 0.6667, 0.6667, 0.4447], ["Ga", 0.8333, 1.0, 0.4447], ["Ga", 0.6667, 0.1667, 0.4447], ["Ga", 0.8333, 0.5, 0.4447], ["Ga", 0.0, 0.8333, 0.4447], ["Ga", 1.0, 0.3333, 0.4447], ["N", 0.0, 0.5, 0.4306], ["N", 0.1667, 0.8333, 0.4306], ["N", 0.0, 0.0, 0.4306], ["N", 0.1667, 0.3333, 0.4306], ["N", 0.3333, 0.6667, 0.4306], ["N", 0.3333, 0.1667, 0.4306], ["N", 0.5, 0.5, 0.4306], ["N", 0.6667, 0.8333, 0.4306], ["N", 0.5, 0.0, 0.4306], ["N", 0.6667, 0.3333, 0.4306], ["N", 0.8333, 0.6667, 0.4306], ["N", 0.8333, 0.1667, 0.4306], ["Ga", 0.0, 0.5, 0.3877], ["Ga", 0.1667, 0.8333, 0.3877], ["Ga", 0.0, 0.0, 0.3877], ["Ga", 0.1667, 0.3333, 0.3877], ["Ga", 0.3333, 0.6667, 0.3877], ["Ga", 0.3333, 0.1667, 0.3877], ["Ga", 0.5, 0.5, 0.3877], ["Ga", 0.6667, 0.8333, 0.3877], ["Ga", 0.5, 0.0, 0.3877], ["Ga", 0.6667, 0.3333, 0.3877], ["Ga", 0.8333, 0.6667, 0.3877], ["Ga", 0.8333, 0.1667, 0.3877], ["N", 0.1667, 0.6667, 0.3737], ["N", 0.3333, 1.0, 0.3737], ["N", 0.1667, 0.1667, 0.3737], ["N", 0.3333, 0.5, 0.3737], ["N", 0.5, 0.8333, 0.3737], ["N", 0.5, 0.3333, 0.3737], ["N", 0.6667, 0.6667, 0.3737], ["N", 0.8333, 1.0, 0.3737], ["N", 0.6667, 0.1667, 0.3737], ["N", 0.8333, 0.5, 0.3737], ["N", 0.0, 0.8333, 0.3737], ["N", 1.0, 0.3333, 0.3737], ["H", 0.3333, 1.0, 0.3513], ["H", 0.1667, 0.1667, 0.3513], ["H", 0.3333, 0.5, 0.3513], ["H", 0.5, 0.8333, 0.3513], ["H", 0.6667, 0.6667, 0.3513], ["H", 0.6667, 0.1667, 0.3513], ["H", 0.8333, 0.5, 0.3513], ["H", 0.0, 0.8333, 0.3513], ["H", 1.0, 0.3333, 0.3513], ["Ga", 0.005, 0.5021, 0.0008], ["Ga", 0.168, 0.8328, 0.002], ["Ga", 0.9957, 0.9937, 0.9993], ["Ga", 0.1653, 0.3353, 0.0083], ["Ga", 0.339, 0.6729, 0.9997], ["Ga", 0.335, 0.1685, 0.0004], ["Ga", 0.501, 0.501, 0.9994], ["Ga", 0.6669, 0.8346, 0.9996], ["Ga", 0.5028, 0.0028, 0.9999], ["Ga", 0.6661, 0.3337, 0.9996], ["Ga", 0.8299, 0.6646, 0.0018], ["Ga", 0.8399, 0.164, 0.9981], ["N", 0.1713, 0.6687, 0.0149], ["N", 0.3347, 0.0022, 0.0141], ["N", 0.165, 0.1654, 0.013], ["N", 0.3347, 0.5026, 0.0138], ["N", 0.5032, 0.8374, 0.0144], ["N", 0.5003, 0.334, 0.0142], ["N", 0.6645, 0.6675, 0.0146], ["N", 0.8337, 0.9975, 0.014], ["N", 0.6713, 0.1681, 0.013], ["N", 0.8338, 0.4993, 0.014], ["N", 1.0, 0.8312, 0.0146], ["N", 0.9988, 0.3327, 0.0161], ["Ga", 0.1674, 0.6667, 0.0573], ["Ga", 0.3341, 0.0002, 0.0571], ["Ga", 0.1662, 0.1645, 0.0576], ["Ga", 0.3358, 0.5026, 0.0577], ["Ga", 0.501, 0.8343, 0.057], ["Ga", 0.5008, 0.3337, 0.057], ["Ga", 0.6666, 0.6674, 0.0572], ["Ga", 0.833, 0.9998, 0.0567], ["Ga", 0.6677, 0.167, 0.0562], ["Ga", 0.8331, 0.4996, 0.057], ["Ga", 0.9999, 0.8329, 0.0573], ["Ga", 0.9976, 0.3329, 0.0584], ["N", 0.0, 0.5, 0.071], ["N", 0.1667, 0.8333, 0.071], ["N", 0.0, 0.0, 0.071], ["N", 0.1667, 0.3333, 0.071], ["N", 0.3333, 0.6667, 0.071], ["N", 0.3333, 0.1667, 0.071], ["N", 0.5, 0.5, 0.071], ["N", 0.6667, 0.8333, 0.071], ["N", 0.5, 0.0, 0.071], ["N", 0.6667, 0.3333, 0.071], ["N", 0.8333, 0.6667, 0.071], ["N", 0.8333, 0.1667, 0.071], ["Ga", 0.0, 0.5, 0.114], ["Ga", 0.1667, 0.8333, 0.114], ["Ga", 0.0, 0.0, 0.114], ["Ga", 0.1667, 0.3333, 0.114], ["Ga", 0.3333, 0.6667, 0.114], ["Ga", 0.3333, 0.1667, 0.114], ["Ga", 0.5, 0.5, 0.114], ["Ga", 0.6667, 0.8333, 0.114], ["Ga", 0.5, 0.0, 0.114], ["Ga", 0.6667, 0.3333, 0.114], ["Ga", 0.8333, 0.6667, 0.114], ["Ga", 0.8333, 0.1667, 0.114], ["N", 0.1667, 0.6667, 0.128], ["N", 0.3333, 1.0, 0.128], ["N", 0.1667, 0.1667, 0.128], ["N", 0.3333, 0.5, 0.128], ["N", 0.5, 0.8333, 0.128], ["N", 0.5, 0.3333, 0.128], ["N", 0.6667, 0.6667, 0.128], ["N", 0.8333, 1.0, 0.128], ["N", 0.6667, 0.1667, 0.128], ["N", 0.8333, 0.5, 0.128], ["N", 0.0, 0.8333, 0.128], ["N", 1.0, 0.3333, 0.128], ["Ga", 0.1667, 0.6667, 0.171], ["Ga", 0.3333, 1.0, 0.171], ["Ga", 0.1667, 0.1667, 0.171], ["Ga", 0.3333, 0.5, 0.171], ["Ga", 0.5, 0.8333, 0.171], ["Ga", 0.5, 0.3333, 0.171], ["Ga", 0.6667, 0.6667, 0.171], ["Ga", 0.8333, 1.0, 0.171], ["Ga", 0.6667, 0.1667, 0.171], ["Ga", 0.8333, 0.5, 0.171], ["Ga", 0.0, 0.8333, 0.171], ["Ga", 1.0, 0.3333, 0.171], ["N", 0.0, 0.5, 0.185], ["N", 0.1667, 0.8333, 0.185], ["N", 0.0, 0.0, 0.185], ["N", 0.1667, 0.3333, 0.185], ["N", 0.3333, 0.6667, 0.185], ["N", 0.3333, 0.1667, 0.185], ["N", 0.5, 0.5, 0.185], ["N", 0.6667, 0.8333, 0.185], ["N", 0.5, 0.0, 0.185], ["N", 0.6667, 0.3333, 0.185], ["N", 0.8333, 0.6667, 0.185], ["N", 0.8333, 0.1667, 0.185], ["Ga", 0.0, 0.5, 0.228], ["Ga", 0.1667, 0.8333, 0.228], ["Ga", 0.0, 0.0, 0.228], ["Ga", 0.1667, 0.3333, 0.228], ["Ga", 0.3333, 0.6667, 0.228], ["Ga", 0.3333, 0.1667, 0.228], ["Ga", 0.5, 0.5, 0.228], ["Ga", 0.6667, 0.8333, 0.228], ["Ga", 0.5, 0.0, 0.228], ["Ga", 0.6667, 0.3333, 0.228], ["Ga", 0.8333, 0.6667, 0.228], ["Ga", 0.8333, 0.1667, 0.228], ["N", 0.1667, 0.6667, 0.242], ["N", 0.3333, 1.0, 0.242], ["N", 0.1667, 0.1667, 0.242], ["N", 0.3333, 0.5, 0.242], ["N", 0.5, 0.8333, 0.242], ["N", 0.5, 0.3333, 0.242], ["N", 0.6667, 0.6667, 0.242], ["N", 0.8333, 1.0, 0.242], ["N", 0.6667, 0.1667, 0.242], ["N", 0.8333, 0.5, 0.242], ["N", 0.0, 0.8333, 0.242], ["N", 1.0, 0.3333, 0.242], ["H", 0.3333, 1.0, 0.2644], ["H", 0.1667, 0.1667, 0.2644], ["H", 0.3333, 0.5, 0.2644], ["H", 0.5, 0.8333, 0.2644], ["H", 0.6667, 0.6667, 0.2644], ["H", 0.6667, 0.1667, 0.2644], ["H", 0.8333, 0.5, 0.2644], ["H", 0.0, 0.8333, 0.2644], ["H", 1.0, 0.3333, 0.2644], ["Zr", 0.6587, 0.1978, 0.8798], ["Zr", 0.3143, 0.5673, 0.738], ["O", 0.0027, 0.9749, 0.9593], ["Zr", 0.2059, 0.7183, 0.6792], ["N", 0.2958, 0.2417, 0.7218], ["Zr", 0.186, 0.6363, 0.9345], ["O", 0.8407, 0.1733, 0.6568], ["N", 0.4153, 0.7479, 0.7716], ["Zr", 0.7124, 0.2273, 0.7349], ["Zr", 0.3043, 0.3145, 0.8], ["O", 0.1662, 0.8068, 0.8033], ["N", 0.958, 0.6904, 0.765], ["O", 0.737, 0.5444, 0.8185], ["O", 0.64, 0.6506, 0.7657], ["O", 0.655, 0.8308, 0.9584], ["O", 0.4456, 0.5158, 0.7099], ["Zr", 0.9894, 0.7982, 0.9355], ["O", 0.9708, 0.1471, 0.7035], ["O", 0.3656, 0.565, 0.8193], ["O", 0.6219, 0.6739, 0.8504], ["La", 0.0156, 0.5179, 0.8724], ["O", 0.4577, 0.8567, 0.8265], ["O", 0.9803, 0.1983, 0.7647], ["N", 0.6056, 0.9891, 0.8877], ["Zr", 0.8492, 0.3299, 0.9431], ["O", 0.8582, 0.3004, 0.9], ["O", 0.597, 0.0673, 0.767], ["O", 0.9686, 0.9536, 0.8327], ["O", 0.3635, 0.916, 0.6961], ["N", 0.5471, 0.141, 0.8405], ["Zr", 0.9852, 0.3444, 0.7956], ["O", 0.3118, 0.9565, 0.7494], ["Zr", 0.9329, 0.0385, 0.797], ["Zr", 0.0464, 0.9076, 0.8683], ["Zr", 0.6201, 0.0362, 0.8086], ["N", 0.0231, 0.4964, 0.9604], ["N", 0.0337, 0.5229, 0.8205], ["O", 0.9711, 0.0441, 0.8864], ["O", 0.7374, 0.4051, 0.8644], ["N", 0.5438, 0.2308, 0.7216], ["Zr", 0.5073, 0.6794, 0.677], ["O", 0.4911, 0.0006, 0.9588], ["O", 0.1452, 0.8418, 0.6558], ["O", 0.8083, 0.8348, 0.7036], ["O", 0.1801, 0.1137, 0.7825], ["Zr", 0.1368, 0.91, 0.7689], ["N", 0.8802, 0.1795, 0.9578], ["La", 0.3843, 0.535, 0.8717], ["O", 0.1451, 0.9741, 0.913], ["Zr", 0.4596, 0.9076, 0.7366], ["O", 0.6105, 0.503, 0.9039], ["N", 0.2518, 0.9872, 0.8591], ["O", 0.9544, 0.9828, 0.6554], ["O", 0.4753, 0.5019, 0.6551], ["Zr", 0.3653, 0.1899, 0.8713], ["O", 0.6557, 0.8518, 0.6549], ["O", 0.5384, 0.7163, 0.9062], ["Zr", 0.0843, 0.1327, 0.7359], ["Zr", 0.7941, 0.0047, 0.6842], ["Zr", 0.3835, 0.9018, 0.8652], ["O", 0.3429, 0.1717, 0.9592], ["O", 0.3182, 0.2953, 0.9032], ["Zr", 0.5533, 0.7098, 0.797], ["O", 0.6699, 0.0375, 0.7137], ["O", 0.6807, 0.3557, 0.6553], ["N", 0.4262, 0.3434, 0.8398], ["N", 0.3424, 0.6768, 0.6576], ["N", 0.9517, 0.701, 0.855], ["N", 0.339, 0.8426, 0.9109], ["O", 0.2571, 0.6909, 0.856], ["O", 0.1154, 0.9726, 0.7141], ["O", 0.824, 0.1826, 0.8188], ["Zr", 0.2587, 0.6766, 0.8086], ["O", 0.1381, 0.5201, 0.7691], ["Zr", 0.9939, 0.549, 0.741], ["O", 0.4667, 0.7485, 0.7147], ["O", 0.1106, 0.277, 0.8156], ["Zr", 0.0051, 0.3481, 0.6807], ["Zr", 0.6516, 0.666, 0.9349], ["O", 0.6668, 0.3327, 0.9578], ["Zr", 0.3284, 0.9988, 0.9337], ["N", 0.946, 0.9323, 0.7611], ["La", 0.748, 0.9093, 0.8647], ["Zr", 0.4952, 0.3408, 0.9335], ["Zr", 0.7417, 0.5911, 0.8656], ["Zr", 0.5893, 0.3357, 0.8186], ["O", 0.9721, 0.6832, 0.706], ["N", 0.4887, 0.3133, 0.7819], ["N", 0.329, 0.1832, 0.6629], ["Zr", 0.8135, 0.7274, 0.7417], ["O", 0.1723, 0.4097, 0.709], ["O", 0.1529, 0.3308, 0.6538], ["N", 0.5087, 0.4995, 0.9585], ["O", 0.8419, 0.3731, 0.769], ["O", 0.1704, 0.8322, 0.9604], ["Zr", 0.5279, 0.8759, 0.9282], ["La", 0.0649, 0.1596, 0.9265], ["Zr", 0.9854, 0.8482, 0.6796], ["O", 0.8199, 0.6766, 0.9608], ["O", 0.8359, 0.6695, 0.6562], ["Zr", 0.3069, 0.3469, 0.6812], ["O", 0.1912, 0.656, 0.7216], ["N", 0.0159, 0.5226, 0.6601], ["Zr", 0.3437, 0.0955, 0.7017], ["N", 0.714, 0.9095, 0.8073], ["O", 0.3588, 0.6984, 0.9596], ["N", 0.4879, 0.1715, 0.9044], ["O", 0.0306, 0.6643, 0.913], ["O", 0.188, 0.5055, 0.9044], ["Zr", 0.8058, 0.4968, 0.6826], ["O", 0.8377, 0.7663, 0.9023], ["Zr", 0.948, 0.642, 0.8108], ["O", 0.7044, 0.5253, 0.7203], ["O", 0.3504, 0.444, 0.7656], ["N", 0.8776, 0.3854, 0.7105], ["Zr", 0.5016, 0.3881, 0.7396]]}, "structure_after_r2scan": {"lattice_angstrom": [[9.567, 5.524, 0.0], [-9.567, 5.524, 0.0], [0.0, 0.0, 45.574]], "sites_fractional": [["Ga", 0.0025, 0.505, 0.6187], ["Ga", 0.1637, 0.8347, 0.6148], ["Ga", 0.9973, 0.0024, 0.6155], ["Ga", 0.1655, 0.3333, 0.6136], ["Ga", 0.3311, 0.6646, 0.6168], ["Ga", 0.3348, 0.1715, 0.6209], ["Ga", 0.4977, 0.4996, 0.6144], ["Ga", 0.6691, 0.8382, 0.6143], ["Ga", 0.4991, 0.0003, 0.6089], ["Ga", 0.6676, 0.3381, 0.6164], ["Ga", 0.8328, 0.6659, 0.6158], ["Ga", 0.8358, 0.1704, 0.6163], ["N", 0.1681, 0.6701, 0.6018], ["N", 0.3329, 0.0041, 0.6027], ["N", 0.1676, 0.1653, 0.6021], ["N", 0.3322, 0.5013, 0.6005], ["N", 0.4992, 0.8331, 0.601], ["N", 0.4991, 0.3331, 0.602], ["N", 0.6667, 0.6691, 0.6019], ["N", 0.8325, 0.0043, 0.6009], ["N", 0.6673, 0.1686, 0.6023], ["N", 0.836, 0.5021, 0.6015], ["N", 0.998, 0.8352, 0.6014], ["N", 0.9987, 0.3366, 0.6016], ["Ga", 0.1663, 0.6661, 0.5593], ["Ga", 0.3314, 0.0012, 0.5587], ["Ga", 0.1673, 0.1662, 0.5594], ["Ga", 0.3331, 0.5003, 0.5584], ["Ga", 0.4994, 0.8314, 0.558], ["Ga", 0.4993, 0.3326, 0.5594], ["Ga", 0.6671, 0.6665, 0.5589], ["Ga", 0.8338, 0.0011, 0.5585], ["Ga", 0.6689, 0.169, 0.5585], ["Ga", 0.8347, 0.5006, 0.5592], ["Ga", 0.9991, 0.8333, 0.5588], ["Ga", 0.9999, 0.3346, 0.5591], ["N", 0.0, 0.5, 0.5446], ["N", 0.1667, 0.8333, 0.5446], ["N", 0.0, 0.0, 0.5446], ["N", 0.1667, 0.3333, 0.5446], ["N", 0.3333, 0.6667, 0.5446], ["N", 0.3333, 0.1667, 0.5446], ["N", 0.5, 0.5, 0.5446], ["N", 0.6667, 0.8333, 0.5446], ["N", 0.5, 0.0, 0.5446], ["N", 0.6667, 0.3333, 0.5446], ["N", 0.8333, 0.6667, 0.5446], ["N", 0.8333, 0.1667, 0.5446], ["Ga", 0.0, 0.5, 0.5017], ["Ga", 0.1667, 0.8333, 0.5017], ["Ga", 0.0, 0.0, 0.5017], ["Ga", 0.1667, 0.3333, 0.5017], ["Ga", 0.3333, 0.6667, 0.5017], ["Ga", 0.3333, 0.1667, 0.5017], ["Ga", 0.5, 0.5, 0.5017], ["Ga", 0.6667, 0.8333, 0.5017], ["Ga", 0.5, 0.0, 0.5017], ["Ga", 0.6667, 0.3333, 0.5017], ["Ga", 0.8333, 0.6667, 0.5017], ["Ga", 0.8333, 0.1667, 0.5017], ["N", 0.1667, 0.6667, 0.4876], ["N", 0.3333, 1.0, 0.4876], ["N", 0.1667, 0.1667, 0.4876], ["N", 0.3333, 0.5, 0.4876], ["N", 0.5, 0.8333, 0.4876], ["N", 0.5, 0.3333, 0.4876], ["N", 0.6667, 0.6667, 0.4876], ["N", 0.8333, 1.0, 0.4876], ["N", 0.6667, 0.1667, 0.4876], ["N", 0.8333, 0.5, 0.4876], ["N", 0.0, 0.8333, 0.4876], ["N", 1.0, 0.3333, 0.4876], ["Ga", 0.1667, 0.6667, 0.4447], ["Ga", 0.3333, 1.0, 0.4447], ["Ga", 0.1667, 0.1667, 0.4447], ["Ga", 0.3333, 0.5, 0.4447], ["Ga", 0.5, 0.8333, 0.4447], ["Ga", 0.5, 0.3333, 0.4447], ["Ga", 0.6667, 0.6667, 0.4447], ["Ga", 0.8333, 1.0, 0.4447], ["Ga", 0.6667, 0.1667, 0.4447], ["Ga", 0.8333, 0.5, 0.4447], ["Ga", 0.0, 0.8333, 0.4447], ["Ga", 1.0, 0.3333, 0.4447], ["N", 0.0, 0.5, 0.4306], ["N", 0.1667, 0.8333, 0.4306], ["N", 0.0, 0.0, 0.4306], ["N", 0.1667, 0.3333, 0.4306], ["N", 0.3333, 0.6667, 0.4306], ["N", 0.3333, 0.1667, 0.4306], ["N", 0.5, 0.5, 0.4306], ["N", 0.6667, 0.8333, 0.4306], ["N", 0.5, 0.0, 0.4306], ["N", 0.6667, 0.3333, 0.4306], ["N", 0.8333, 0.6667, 0.4306], ["N", 0.8333, 0.1667, 0.4306], ["Ga", 0.0, 0.5, 0.3877], ["Ga", 0.1667, 0.8333, 0.3877], ["Ga", 0.0, 0.0, 0.3877], ["Ga", 0.1667, 0.3333, 0.3877], ["Ga", 0.3333, 0.6667, 0.3877], ["Ga", 0.3333, 0.1667, 0.3877], ["Ga", 0.5, 0.5, 0.3877], ["Ga", 0.6667, 0.8333, 0.3877], ["Ga", 0.5, 0.0, 0.3877], ["Ga", 0.6667, 0.3333, 0.3877], ["Ga", 0.8333, 0.6667, 0.3877], ["Ga", 0.8333, 0.1667, 0.3877], ["N", 0.1667, 0.6667, 0.3737], ["N", 0.3333, 1.0, 0.3737], ["N", 0.1667, 0.1667, 0.3737], ["N", 0.3333, 0.5, 0.3737], ["N", 0.5, 0.8333, 0.3737], ["N", 0.5, 0.3333, 0.3737], ["N", 0.6667, 0.6667, 0.3737], ["N", 0.8333, 1.0, 0.3737], ["N", 0.6667, 0.1667, 0.3737], ["N", 0.8333, 0.5, 0.3737], ["N", 0.0, 0.8333, 0.3737], ["N", 1.0, 0.3333, 0.3737], ["H", 0.3333, 1.0, 0.3513], ["H", 0.1667, 0.1667, 0.3513], ["H", 0.3333, 0.5, 0.3513], ["H", 0.5, 0.8333, 0.3513], ["H", 0.6667, 0.6667, 0.3513], ["H", 0.6667, 0.1667, 0.3513], ["H", 0.8333, 0.5, 0.3513], ["H", 0.0, 0.8333, 0.3513], ["H", 1.0, 0.3333, 0.3513], ["Ga", 0.004, 0.4992, 0.0006], ["Ga", 0.1666, 0.83, 0.001], ["Ga", 0.9953, 0.9915, 0.9977], ["Ga", 0.1639, 0.3332, 0.0072], ["Ga", 0.3377, 0.6699, 0.9997], ["Ga", 0.3341, 0.1652, 0.9997], ["Ga", 0.4998, 0.4972, 0.999], ["Ga", 0.6658, 0.8314, 0.9994], ["Ga", 0.5015, 0.0003, 0.9995], ["Ga", 0.6661, 0.3313, 0.9989], ["Ga", 0.8296, 0.6627, 0.0013], ["Ga", 0.8397, 0.1602, 0.9975], ["N", 0.1704, 0.6667, 0.0148], ["N", 0.3334, 0.9991, 0.0139], ["N", 0.1645, 0.1633, 0.0126], ["N", 0.3341, 0.5001, 0.0139], ["N", 0.5025, 0.8352, 0.0142], ["N", 0.5, 0.3303, 0.014], ["N", 0.6638, 0.6646, 0.0144], ["N", 0.8337, 0.9942, 0.0137], ["N", 0.6708, 0.1656, 0.0127], ["N", 0.833, 0.4973, 0.0139], ["N", 0.9996, 0.8298, 0.0141], ["N", 0.9975, 0.3297, 0.016], ["Ga", 0.1672, 0.6667, 0.0571], ["Ga", 0.3339, 0.9997, 0.0568], ["Ga", 0.166, 0.1641, 0.057], ["Ga", 0.3353, 0.502, 0.0574], ["Ga", 0.501, 0.8342, 0.0568], ["Ga", 0.5007, 0.3332, 0.0566], ["Ga", 0.6664, 0.667, 0.0569], ["Ga", 0.8332, 0.9994, 0.0563], ["Ga", 0.6676, 0.1667, 0.0559], ["Ga", 0.8328, 0.4994, 0.0567], ["Ga", 0.9998, 0.8329, 0.0568], ["Ga", 0.9977, 0.3326, 0.0581], ["N", 0.0, 0.5, 0.071], ["N", 0.1667, 0.8333, 0.071], ["N", 0.0, 0.0, 0.071], ["N", 0.1667, 0.3333, 0.071], ["N", 0.3333, 0.6667, 0.071], ["N", 0.3333, 0.1667, 0.071], ["N", 0.5, 0.5, 0.071], ["N", 0.6667, 0.8333, 0.071], ["N", 0.5, 0.0, 0.071], ["N", 0.6667, 0.3333, 0.071], ["N", 0.8333, 0.6667, 0.071], ["N", 0.8333, 0.1667, 0.071], ["Ga", 0.0, 0.5, 0.114], ["Ga", 0.1667, 0.8333, 0.114], ["Ga", 0.0, 0.0, 0.114], ["Ga", 0.1667, 0.3333, 0.114], ["Ga", 0.3333, 0.6667, 0.114], ["Ga", 0.3333, 0.1667, 0.114], ["Ga", 0.5, 0.5, 0.114], ["Ga", 0.6667, 0.8333, 0.114], ["Ga", 0.5, 0.0, 0.114], ["Ga", 0.6667, 0.3333, 0.114], ["Ga", 0.8333, 0.6667, 0.114], ["Ga", 0.8333, 0.1667, 0.114], ["N", 0.1667, 0.6667, 0.128], ["N", 0.3333, 1.0, 0.128], ["N", 0.1667, 0.1667, 0.128], ["N", 0.3333, 0.5, 0.128], ["N", 0.5, 0.8333, 0.128], ["N", 0.5, 0.3333, 0.128], ["N", 0.6667, 0.6667, 0.128], ["N", 0.8333, 1.0, 0.128], ["N", 0.6667, 0.1667, 0.128], ["N", 0.8333, 0.5, 0.128], ["N", 0.0, 0.8333, 0.128], ["N", 1.0, 0.3333, 0.128], ["Ga", 0.1667, 0.6667, 0.171], ["Ga", 0.3333, 1.0, 0.171], ["Ga", 0.1667, 0.1667, 0.171], ["Ga", 0.3333, 0.5, 0.171], ["Ga", 0.5, 0.8333, 0.171], ["Ga", 0.5, 0.3333, 0.171], ["Ga", 0.6667, 0.6667, 0.171], ["Ga", 0.8333, 1.0, 0.171], ["Ga", 0.6667, 0.1667, 0.171], ["Ga", 0.8333, 0.5, 0.171], ["Ga", 0.0, 0.8333, 0.171], ["Ga", 1.0, 0.3333, 0.171], ["N", 0.0, 0.5, 0.185], ["N", 0.1667, 0.8333, 0.185], ["N", 0.0, 0.0, 0.185], ["N", 0.1667, 0.3333, 0.185], ["N", 0.3333, 0.6667, 0.185], ["N", 0.3333, 0.1667, 0.185], ["N", 0.5, 0.5, 0.185], ["N", 0.6667, 0.8333, 0.185], ["N", 0.5, 0.0, 0.185], ["N", 0.6667, 0.3333, 0.185], ["N", 0.8333, 0.6667, 0.185], ["N", 0.8333, 0.1667, 0.185], ["Ga", 0.0, 0.5, 0.228], ["Ga", 0.1667, 0.8333, 0.228], ["Ga", 0.0, 0.0, 0.228], ["Ga", 0.1667, 0.3333, 0.228], ["Ga", 0.3333, 0.6667, 0.228], ["Ga", 0.3333, 0.1667, 0.228], ["Ga", 0.5, 0.5, 0.228], ["Ga", 0.6667, 0.8333, 0.228], ["Ga", 0.5, 0.0, 0.228], ["Ga", 0.6667, 0.3333, 0.228], ["Ga", 0.8333, 0.6667, 0.228], ["Ga", 0.8333, 0.1667, 0.228], ["N", 0.1667, 0.6667, 0.242], ["N", 0.3333, 1.0, 0.242], ["N", 0.1667, 0.1667, 0.242], ["N", 0.3333, 0.5, 0.242], ["N", 0.5, 0.8333, 0.242], ["N", 0.5, 0.3333, 0.242], ["N", 0.6667, 0.6667, 0.242], ["N", 0.8333, 1.0, 0.242], ["N", 0.6667, 0.1667, 0.242], ["N", 0.8333, 0.5, 0.242], ["N", 0.0, 0.8333, 0.242], ["N", 1.0, 0.3333, 0.242], ["H", 0.3333, 1.0, 0.2644], ["H", 0.1667, 0.1667, 0.2644], ["H", 0.3333, 0.5, 0.2644], ["H", 0.5, 0.8333, 0.2644], ["H", 0.6667, 0.6667, 0.2644], ["H", 0.6667, 0.1667, 0.2644], ["H", 0.8333, 0.5, 0.2644], ["H", 0.0, 0.8333, 0.2644], ["H", 1.0, 0.3333, 0.2644], ["Zr", 0.6567, 0.1855, 0.8808], ["Zr", 0.3253, 0.5644, 0.7389], ["O", 0.0009, 0.9698, 0.9578], ["Zr", 0.2096, 0.7174, 0.6809], ["N", 0.3096, 0.2406, 0.7209], ["Zr", 0.1831, 0.6232, 0.9339], ["O", 0.8478, 0.1694, 0.6571], ["N", 0.4243, 0.7424, 0.7732], ["Zr", 0.7209, 0.2211, 0.735], ["Zr", 0.3167, 0.3215, 0.8007], ["O", 0.1881, 0.7963, 0.8048], ["N", 0.9713, 0.6934, 0.7659], ["O", 0.7447, 0.5336, 0.8192], ["O", 0.6593, 0.6665, 0.7696], ["O", 0.6509, 0.8208, 0.9585], ["O", 0.4591, 0.5161, 0.7098], ["Zr", 0.9848, 0.7856, 0.9339], ["O", 0.9788, 0.1453, 0.7037], ["O", 0.3655, 0.5411, 0.8192], ["O", 0.6212, 0.6639, 0.8482], ["La", 0.0115, 0.5007, 0.8718], ["O", 0.4806, 0.8413, 0.8291], ["O", 0.9797, 0.1865, 0.7652], ["N", 0.6035, 0.9786, 0.8896], ["Zr", 0.8484, 0.3221, 0.9427], ["O", 0.8596, 0.2856, 0.9], ["O", 0.6058, 0.0623, 0.7686], ["O", 0.0167, 0.9028, 0.8188], ["O", 0.3664, 0.911, 0.6977], ["N", 0.539, 0.1252, 0.8423], ["Zr", 0.9843, 0.3354, 0.7958], ["O", 0.3133, 0.9514, 0.7513], ["Zr", 0.9561, 0.0326, 0.7971], ["Zr", 0.0512, 0.8968, 0.864], ["Zr", 0.6316, 0.0342, 0.8104], ["N", 0.0214, 0.4877, 0.9606], ["N", 0.0358, 0.519, 0.82], ["O", 0.9793, 0.0324, 0.8772], ["O", 0.7351, 0.3932, 0.8661], ["N", 0.5529, 0.2255, 0.7213], ["Zr", 0.5121, 0.6802, 0.6777], ["O", 0.484, 0.9914, 0.9588], ["O", 0.1511, 0.8383, 0.6557], ["O", 0.8146, 0.8306, 0.7041], ["O", 0.1953, 0.1236, 0.7808], ["Zr", 0.1495, 0.9121, 0.7748], ["N", 0.8782, 0.171, 0.9573], ["La", 0.3822, 0.5197, 0.8725], ["O", 0.1366, 0.9604, 0.9115], ["Zr", 0.4619, 0.9023, 0.7392], ["O", 0.5977, 0.493, 0.9032], ["N", 0.2565, 0.9717, 0.8592], ["O", 0.9582, 0.9764, 0.655], ["O", 0.4816, 0.5053, 0.6547], ["Zr", 0.3679, 0.176, 0.8706], ["O", 0.6603, 0.8507, 0.6552], ["O", 0.5386, 0.7105, 0.9058], ["Zr", 0.0969, 0.1311, 0.736], ["Zr", 0.8015, 0.0015, 0.6854], ["Zr", 0.3839, 0.884, 0.865], ["O", 0.3375, 0.1608, 0.9587], ["O", 0.3108, 0.2784, 0.9022], ["Zr", 0.5691, 0.7145, 0.8017], ["O", 0.6763, 0.0318, 0.7144], ["O", 0.6876, 0.353, 0.6556], ["N", 0.4344, 0.3355, 0.8403], ["N", 0.3454, 0.6766, 0.658], ["N", 0.9483, 0.6851, 0.8576], ["N", 0.3339, 0.8293, 0.911], ["O", 0.2625, 0.6723, 0.8563], ["O", 0.125, 0.9789, 0.7104], ["O", 0.8131, 0.2069, 0.8209], ["Zr", 0.2615, 0.6589, 0.8086], ["O", 0.1468, 0.5112, 0.7699], ["Zr", 0.0021, 0.5477, 0.742], ["O", 0.4723, 0.7468, 0.7155], ["O", 0.1042, 0.2537, 0.8159], ["Zr", 0.0134, 0.3439, 0.6813], ["Zr", 0.6475, 0.6557, 0.935], ["O", 0.6669, 0.3269, 0.9574], ["Zr", 0.3216, 0.9874, 0.9326], ["N", 0.9648, 0.9357, 0.7594], ["La", 0.7341, 0.8893, 0.8685], ["Zr", 0.4873, 0.3288, 0.933], ["Zr", 0.7366, 0.5756, 0.8656], ["Zr", 0.5952, 0.3243, 0.8189], ["O", 0.9869, 0.68, 0.7054], ["N", 0.4966, 0.3104, 0.7825], ["N", 0.3398, 0.1846, 0.662], ["Zr", 0.8228, 0.7283, 0.7434], ["O", 0.1844, 0.4064, 0.7088], ["O", 0.1613, 0.3293, 0.6537], ["N", 0.5027, 0.4878, 0.9583], ["O", 0.8518, 0.3693, 0.768], ["O", 0.1646, 0.8233, 0.9599], ["Zr", 0.5221, 0.8654, 0.9293], ["La", 0.059, 0.1439, 0.9226], ["Zr", 0.99, 0.8439, 0.68], ["O", 0.8178, 0.6703, 0.9606], ["O", 0.84, 0.6634, 0.6563], ["Zr", 0.3177, 0.348, 0.6812], ["O", 0.1988, 0.6507, 0.7228], ["N", 0.0175, 0.5158, 0.6602], ["Zr", 0.3509, 0.0929, 0.7006], ["N", 0.7403, 0.9203, 0.8116], ["O", 0.3546, 0.6876, 0.9597], ["N", 0.4862, 0.1628, 0.9051], ["O", 0.0245, 0.6477, 0.9134], ["O", 0.1838, 0.4887, 0.9049], ["Zr", 0.815, 0.492, 0.6831], ["O", 0.8266, 0.7554, 0.9028], ["Zr", 0.9575, 0.6481, 0.8122], ["O", 0.7196, 0.5265, 0.7226], ["O", 0.3616, 0.4381, 0.7645], ["N", 0.8868, 0.3817, 0.7106], ["Zr", 0.5102, 0.3807, 0.7398]]}, "definitions": "The barrier for holes is the channel's valence edge less the insulator's, and that for electrons is the insulator's conduction edge less the channel's. By our own rule, the glass's valence edge passes over one filled level for every 20 anions, which in oxides usually puts it 0.2 to 0.7 eV under the highest, and with nitrogen can put it further. Its conduction edge passes over up to as many empty levels that are spread over fewer than ten atoms.", "run_times": ["r²SCAN and HSE06 on the channel's crystal (4 atoms): 11 s on 16 vCPUs (Intel Xeon).", "melt, quench and vibrations of the glass with PET-MAD, 6 runs (105 atoms): 1,025 to 2,297 s each on 4 vCPUs (AMD EPYC, Intel Xeon).", "r²SCAN relaxation of the glass in the DFT code, 6 runs (105 atoms): 281 to 711 s each on 16 vCPUs (AMD EPYC, Intel Xeon).", "levels of the glass in the DFT code, once with HSE06 and twice with dielectric-dependent PBE0, 6 runs (105 atoms): 314 to 568 s each on 16 vCPUs (AMD EPYC, Intel Xeon).", "melt and quench of the insulator on the channel with PET-MAD, 10 runs (284 atoms): 699 to 1,599 s each on 16 vCPUs (AMD EPYC, Intel Xeon).", "r²SCAN relaxation of the stack in the DFT code, 10 runs (374 atoms): 461 to 2,555 s each on 16 vCPUs (AMD EPYC, Intel Xeon)."]}